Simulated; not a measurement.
{"formula": "CsH6I3", "space_group": "P-1", "property": "Bader charges", "method": {"name": "r²SCAN+rVV10, with Bader's analysis of the density", "program": "our DFT code", "known_error": "In our tests on over 100 crystals, our DFT code's and VASP's mean charges of an element differed by 0.01 e in the median, and by about 0.3 e at most, in perchlorates, where our DFT code's match a calculation with all the electrons."}, "notes": ["Sites are numbered by element in the order of the structure's list, and are given only where an element's atoms differ by 0.05 e or more.", "A Bader charge is not an oxidation state: in a salt it's usually smaller, and in an alloy it also counts how the atoms share the space.", "Our own script averages the atoms' charges, and gives any maximum of the density on a bond between two like atoms of a non-metal or metalloid to those atoms.", "The values leave out spin–orbit coupling.", "The remaining notes are on the crystal's structure and ground state.", "The gap in r²SCAN+rVV10 is typically 20 to 30% too narrow, by our tests.", "With spin–orbit coupling a gap in r²SCAN+rVV10 is usually too narrow, so it needn't be nearer the real one than the gap without."], "structure": {"cell": {"a": 7.898, "b": 8.245, "c": 8.275, "alpha": 82.98, "beta": 86.87, "gamma": 86.93}, "sites": [["Cs", "1a", 0, 0, 0], ["Cs", "1h", 0.5, 0.5, 0.5], ["H", "2i", 0.0668, 0.4184, 0.2536], ["H", "2i", 0.1649, 0.7591, 0.4935], ["H", "2i", 0.2215, 0.8265, 0.461], ["H", "2i", 0.2761, 0.0356, 0.6728], ["H", "2i", 0.3331, 0.0026, 0.7395], ["H", "2i", 0.4329, 0.246, 0.081], ["I", "2i", 0.0907, 0.4269, 0.7668], ["I", "2i", 0.2503, 0.2096, 0.2902], ["I", "2i", 0.4107, 0.7344, 0.0744]], "relaxed_in": "r²SCAN+rVV10", "starting_structure": "a calculated one from the Alexandria database"}, "values": {"mean_charges_e": {"Cs": 0.85, "H": 0.02, "I": -0.32}, "charges_of_unlike_sites_e": {"H1": 0.07, "H2": -0.01, "H3": -0.01, "H4": -0.01, "H5": -0.01, "H6": 0.07, "I1": -0.24, "I2": -0.47, "I3": -0.24}, "mean_basin_volumes_Å3": {"Cs": 40.8, "H": 8.6, "I": 53.7}}, "ground_state": {"method": "r²SCAN+rVV10", "program": "our DFT code", "energy_above_hull_meV_per_atom": 42, "magnetic_order": "none"}, "notes_on_the_results": {"notes": ["The basins leave out 5% of the cell, where the density is under 0.001 electrons per bohr³.", "The remaining notes are on the crystal's structure and ground state.", "The crystal's structure is within 0.1 Å of space group C2/c."]}, "run_times": {"this_property": ["Our DFT code, r²SCAN+rVV10 single point with Bader charges (20 atoms, 90 k-points): 44 s on 16 vCPUs (Intel Xeon)."]}}